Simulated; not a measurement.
{"series": "HF* → F* + H* on PtSi(011)", "what_changes": "the layer that covers the face", "about": "These values are gathered from the members' own records, and the series may have further members that aren't given here. A pair of members is compared in the methods that have both. The methods disagree on it if two put it in opposite orders, each by more than any stated margin, and it's otherwise too close to tell if one is within that margin. Signs are counted likewise. A percentage is null where the mean size is within the margin. Agreement between methods doesn't show that they're right.", "quantities": [{"quantity": "the top above the free molecule, in eV", "methods_and_checks": ["Plane-wave PAW DFT. rev-vdW-DF2 made the structures and vibrations, from starts that learned potentials proposed, and r²SCAN+rVV10, optB88-vdW and RPBE are single points on those structures. optB88-vdW is close kin to rev-vdW-DF2, so their agreement shows little. RPBE has no dispersion, so it binds large fragments too weakly, to the slab and to each other. A star marks what is adsorbed. Energies are electronic, with no zero-point energy unless they say so. PET-MAD ran with D3 dispersion. A covered cell keeps its whole layer, and no barrier to getting through that is counted. Against 15 barriers of small molecules on Ru, Rh, Ir and NiAl, derived from measurements (three are those of functionals that match molecular beams, one of them RPBE), the mean absolute error was 0.41 eV (46% of the mean size) in rev-vdW-DF2, 0.50 (55%) in r²SCAN+rVV10, 0.35 (39%) in optB88-vdW and 0.16 (18%) in RPBE. On average rev-vdW-DF2 put the 7 from the gas 0.56 eV (77%) too low, the 5 splittings on the surface 0.29 eV (31%) too low and the 3 recombinations 0.28 eV (22%) too high. In rev-vdW-DF2, 29 differences between them of over 0.2 eV (0.87 on average) were 58% off, and 86% had the right sign. So rev-vdW-DF2 missed our pass mark (0.2 eV and 25%, with differences under 50% off and 85% right in sign). RPBE met it. Trends between faces are barely tested. No measured case had a halogen, a precursor or a large ligand, or was on Mo or a silicide. That check is of clean faces. Among spectators only two values were checked, water's binding among O on Ru and CO's barrier to burning among O on Rh (with 0.44 of a layer, against the measured 0.5), and the mean absolute error was 0.18 eV (20% of the mean size) in rev-vdW-DF2, 0.33 (37%) in r²SCAN+rVV10, 0.18 (21%) in optB88-vdW and 0.27 (30%) in RPBE. These are too few for a pass."], "members": [{"member": "none", "rev-vdW-DF2": 0.04, "r²SCAN+rVV10": -0.04, "optB88-vdW": 0.07, "RPBE": 0.35}, {"member": "F*, 9 in the cell, or 5.7 a nm²", "note": "Its own record lists doubts. ", "r²SCAN+rVV10": 0.9, "optB88-vdW": 0.86, "RPBE": 1.33}]}]}